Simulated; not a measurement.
{"formula": "Y2TiAlN", "space_group": "P4/mmm", "property": "relaxed structure and formation energy", "method": {"name": "r²SCAN", "program": "dft", "known_error": "On compounds other than oxides and halides in our tests, it missed measured formation enthalpies by 0.06 eV per atom and volumes by 1.6% on average. Its competing phases and elements may have used any of our builds. Put on one zero, their energies agreed within 0.13 meV per atom in nine of ten, but about one magnetic run in fifty ended in another state."}, "notes": ["A learned potential took the relaxation's first steps, and DFT finished it. No distortion of lower symmetry was looked for, except any that an order of spins or orbitals brings, so the crystal may be unstable against one.", "The hull is built from a list of measured and predicted phases of these elements, in the same method. Most of those were relaxed by a learned potential and then loosely by DFT, which in a few left the potential's cell as it was.", "In our tests the cohesive energies of 22 transition metals missed by 0.4 eV per atom on average, and a compound carries its elements' errors in proportion.", "The states at the Fermi level are averaged over about 0.1 eV.", "The formation energy is relative to hcp Y (ferromagnetic in r²SCAN, unlike the real metal; the moments lower that metal by about 40 meV per Y atom), ω-Ti (lower in r²SCAN than its usual form), fcc Al and N₂ molecules.", "Our list of phases has no other structure of this formula, so none was compared.", "r²SCAN can give a metal moments that are too large, or that the real one lacks, and can choose the wrong order."], "structure": {"cell": {"a": 4.874, "c": 4.084}, "sites": [["Y", "2e", 0, 0.5, 0.5], ["Ti", "1a", 0, 0, 0], ["Al", "1c", 0.5, 0.5, 0], ["N", "1b", 0, 0, 0.5]], "relaxed_in": "r²SCAN", "before_relaxation": {"source": "a calculated one from the Alexandria database", "space_group": "P4/mmm", "cell": {"a": 4.854, "c": 4.118}, "sites": [["Y", "2e", 0, 0.5, 0.5], ["Ti", "1a", 0, 0, 0], ["Al", "1c", 0.5, 0.5, 0], ["N", "1b", 0, 0, 0.5]]}}, "values": {"formation_energy_eV_per_atom": -0.999, "energy_above_hull_meV_per_atom": 69, "cohesive_energy_eV_per_atom": 5.26, "band_gap_eV": 0.0, "states_at_fermi_level_per_eV_per_atom": 0.36, "unenhanced_sommerfeld_coefficient_mJ_per_K2_per_mol_of_atoms": 0.86, "density_g_per_cm3": 4.57, "volume_Å3_per_atom": 19.4, "magnetic_order": "ferromagnetic", "kind_of_order_is_decided_in_this_method": true, "net_moment_μB_per_formula_unit": 1.76, "dimensions_of_bonding": 3, "is_polar": false, "nearest_neighbours_Å": {"Ti–N": 2.04, "Y–N": 2.44, "Y–Al": 3.18}, "neighbours": {"Y": "2 N at 2.44 Å (180° apart), 4 Ti at 3.18 Å, 4 Al at 3.18 Å and 4 Y at 3.45 Å", "Ti": "2 N at 2.04 Å (180° apart), 8 Y at 3.18 Å and 4 Al at 3.45 Å", "Al": "8 Y at 3.18 Å and 4 Ti at 3.45 Å [cuboctahedron]", "N": "2 Ti at 2.04 Å (180° apart) and 4 Y at 2.44 Å [NTi₂Y₄ octahedron]"}, "lowest_mixture_of_other_formulas": [{"formula": "Y3AlN", "space_group": "Pm-3m", "share_of_atoms": 0.667, "formation_energy_eV_per_atom": -1.059, "structure_is_by_analogy": true}, {"formula": "Ti3AlN", "space_group": "Cmcm", "share_of_atoms": 0.333, "formation_energy_eV_per_atom": -1.087, "structure_is_by_analogy": true}], "energy_above_that_mixture_meV_per_atom": 69}, "run_times": {"relaxation_and_ground_state": ["The learned potential PET-MAD, first guess at the structure, which DFT may not use (5 atoms): 17 s on 4 vCPUs (AMD EPYC).", "r²SCAN single point, 11 runs: from 7 s (5 atoms, 432 k-points, light settings) to 33 s (10 atoms, 448 k-points, spin-polarised) on 4 vCPUs, summing to 2.7 min.", "r²SCAN single point (20 atoms, 112 k-points, spin-polarised, light settings): 21 s on 16 vCPUs (AMD EPYC).", "r²SCAN relaxation (5 atoms, 384 k-points, spin-polarised, 5 steps): 15 s on 4 vCPUs (AMD EPYC).", "r²SCAN relaxation (10 atoms, 192 k-points, spin-polarised, 5 steps): 11 s on 16 vCPUs (AMD EPYC).", "r²SCAN single point with band energies (5 atoms, 864 k-points, bands at 205 k-points, spin-polarised): 13 s on 16 vCPUs (AMD EPYC).", "Together these used 25 vCPU-minutes."]}}